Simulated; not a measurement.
{"formula": "Ca3Fe2TiO8", "space_group": "P2_1", "property": "effective masses", "method": {"name": "r²SCAN+U without spin–orbit coupling or phonons, as the bare bands' conductivity masses, averaged over each edge's carriers at 300 K", "program": "The DFT code and BoltzTraP2 26.3.1"}, "notes": ["A carrier's mass is the harmonic mean over directions.", "The distance to the next band is the least at one k-point, among the states within 0.1 eV of the edge.", "The moments are held in their order, which a real crystal may have lost at 300 K. Another order, even of nearly the same energy, can halve or double a heavy mass.", "Values are capped at 50 mₑ. A heavier mass is only rough, and the interpolation's noise can make it far too light.", "These masses can depend strongly on the U, and with the same U two codes differed by a quarter in one of our tests. Real carriers in such a crystal may hop as small polarons, which are left out.", "The remaining notes are on the crystal's structure and ground state.", "In our tests on oxides, the gap in r²SCAN with a U missed measured ones by 0.5 eV on average, and was about as often too wide as too narrow.", "r²SCAN+U can choose the wrong magnetic order, or give one to a crystal that really has none."], "caution": "Some of these results are doubtful; see the notes after them.", "values": {"electron_mass_mₑ": 6.8, "electron_masses_by_direction_mₑ": {"along b": 2.3, "along a": "over 50", "along c": "over 50"}, "electron_density_of_states_mass_mₑ": 7.7, "effective_density_of_conduction_states_at_300_K_per_cm3": 5.3e+20, "distance_to_the_next_conduction_band_of_its_spin_eV": 0.0, "hole_mass_mₑ": 1.7, "hole_masses_by_direction_mₑ": {"along b": 0.88, "along a": 1.5, "along c": "over 50"}, "hole_density_of_states_mass_mₑ": 3.0, "effective_density_of_valence_states_at_300_K_per_cm3": 1.3e+20, "distance_to_the_next_valence_band_of_its_spin_eV": 0.01}, "structure": {"cell": {"a": 5.52, "b": 5.467, "c": 11.162, "beta": 90.06}, "sites": [["Ca", "2a", 0.2268, -0.0006, 0.1864], ["Ca", "2a", 0.2272, 0, 0.8137], ["Ca", "2a", 0.2287, 0.0655, 0.4993], ["Fe", "2a", 0.2564, 0.531, 0.3283], ["Fe", "2a", 0.3129, 0.4767, 0.9995], ["Ti", "2a", 0.2654, 0.5305, 0.6641], ["O", "2a", 0.0196, 0.8103, 0.3534], ["O", "2a", 0.0295, 0.8042, 0.6457], ["O", "2a", 0.1725, 0.5631, 0.8548], ["O", "2a", 0.1739, 0.5617, 0.1447], ["O", "2a", 0.3394, 0.5133, 0.5022], ["O", "2a", 0.3766, 0.1324, 0.0002], ["O", "2a", 0.4694, 0.2596, 0.7043], ["O", "2a", 0.4767, 0.2526, 0.2968]], "relaxed_in": "r²SCAN+U (U = 2.5 eV on Fe and 1.4 eV on Ti)", "starting_structure": "a calculated one from the Materials Project"}, "ground_state": {"method": "r²SCAN+U", "program": "dft", "energy_above_hull_meV_per_atom": 9, "magnetic_order": "antiferromagnetic"}, "notes_on_the_results": {"notes": ["Electrons: 2.34 mₑ along b, 83 along a and 330 along c, with a harmonic mean of 6.77. Their density-of-states mass, with all bands and valleys, is 7.67 mₑ. At the edge's own wavevector, the next band of its spin lies 0.03 eV higher. Among the states within 0.1 eV of the edge, that vertical distance falls to zero.", "Holes: 0.88 mₑ along b, 1.47 along a and 170 along c, with a harmonic mean of 1.65. Their density-of-states mass, with all bands and valleys, is 2.97 mₑ. At the edge's own wavevector, the next band of its spin lies 0.02 eV lower. Among the states within 0.1 eV of the edge, that vertical distance falls to about 0.01 eV.", "The magnetic cell is twice as large as the crystal's primitive cell. That folds the bands, so the next band can be the same one, brought from another wavevector.", "The remaining notes are on the crystal's structure and ground state.", "In rougher runs, whose k-points may differ, another magnetic order lies only 2.7 meV per Fe above the one that is given, and has a gap in r²SCAN+U that is about 0.4 eV narrower."], "on_the_method": {"known_error": "We have no test on magnets or on bands as narrow as its electrons', whose masses depend strongly on the functional and the U, and whose real carriers often hop as small polarons."}}, "run_times": {"this_property": ["r²SCAN+U single point with band energies, 8 runs (56 atoms, 72 k-points, spin-polarised): from 2.4 min (bands at 28 k-points) to 8.2 min (bands at 160 k-points) on 16 vCPUs (AMD EPYC), summing to 48 min.", "BoltzTraP2, band interpolation and Boltzmann transport (56 atoms, 30 bands, 380 irreducible k-points): 8 s on 4 vCPUs (AMD EPYC).", "Together these used 13 vCPU-hours."]}}